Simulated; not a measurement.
{"formula": "Y2CoCu", "space_group": "Amm2", "property": "electric field gradients and quadrupole couplings", "method": {"name": "r²SCAN", "program": "dft", "known_error": "In our tests on 74 crystals, none a known magnet or with a U, 83 quadrupole couplings lay typically 10% from the measured ones, but small ones can be far off, and in four salts with nearly degenerate d orbitals Fe's Mössbauer splittings were mostly 1.6 to 3 times too large."}, "notes": ["The gradients are for atoms at rest. Vzz is the tensor's principal value of largest size. A coupling is the size of eQVzz/h, for the isotope's tabulated quadrupole moment Q (Stone, IAEA, INDC(NDS)-0833, 2021). A site's number counts its element's sites in the structure's order.", "The gradients are those of the magnetic state, whose order, uneven filling of the orbitals or slight distortion can give a site a gradient or an asymmetry that the structure's symmetry forbids. Where it makes a site's atoms differ, the largest is given. An NQR line leaves out the hyperfine field of that order, which would split it.", "The remaining notes are on the crystal's structure and ground state.", "r²SCAN puts the magnetic metals Cr, Fe and Co too low in energy beside many of their compounds, so one that has been made can seem unstable, most of all where that element is among its competing phases.", "r²SCAN can give a metal moments that are too large, or that the real one lacks, and can choose the wrong order."], "caution": "Some of these results are doubtful; see the notes after them.", "structure": {"cell": {"a": 4.377, "b": 3.742, "c": 10.253}, "sites": [["Y", "2a", 0, 0, 0], ["Y", "2b", 0.5, 0, 0.2813], ["Co", "2a", 0, 0, 0.7096], ["Cu", "2b", 0.5, 0, 0.5742]], "relaxed_in": "r²SCAN", "starting_structure": "a calculated one from the Alexandria database"}, "values": {"sites": {"Y1": {"Vzz_1e21_V_per_m2": 0.44, "asymmetry": 0.28}, "Y2": {"Vzz_1e21_V_per_m2": 4.14, "asymmetry": 0.59}, "Co": {"Vzz_1e21_V_per_m2": 3.94, "asymmetry": 0.84, "isotope": "59Co", "quadrupole_coupling_size_MHz": 40.0, "highest_NQR_line_MHz": 7.92}, "Cu": {"Vzz_1e21_V_per_m2": -6.35, "asymmetry": 0.23, "Vzz_axis": "along a", "isotope": "63Cu", "quadrupole_coupling_size_MHz": 33.8, "highest_NQR_line_MHz": 17.0}}}, "ground_state": {"method": "r²SCAN", "program": "dft", "energy_above_hull_meV_per_atom": 54, "magnetic_order": "ferromagnetic", "kind_of_order_is_decided_in_this_method": false}, "notes_on_the_results": {"notes": ["By Löwdin's projections, Cu's d orbitals hold 9.70 electrons, and dxy + dx²−y² − (dxz + dyz)/2 − dz² is +0.01, with z along the axis of Vzz. These counts move charge from anions to cations, so they compare only between sites with like neighbours, and to about 0.03 electron. A positive imbalance makes Vzz more positive, but uneven p orbitals, which aren't counted, often outweigh it.", "At Y1, Y2 and Co, a coarser mesh of k-points may change the gradient by up to a quarter, or by 0.04 × 10²¹ V/m² where it is small.", "Where the asymmetry is near 1, Vzz's sign and axis say little.", "The remaining notes are on the crystal's structure and ground state.", "The magnetic order is undecided, since the lowest states are too close to rank with confidence."]}, "run_times": {"this_property": ["r²SCAN single point with electric field gradients, 2 runs (4 atoms, spin-polarised): 97 s (4,608 k-points) and 3.8 min (12,160 k-points) on 16 vCPUs (AMD EPYC).", "r²SCAN single point (4 atoms, 2,560 k-points, spin-polarised): 73 s on 16 vCPUs (AMD EPYC).", "Together these used 1.8 vCPU-hours."]}}